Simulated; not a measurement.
{"formula": "TiAl3", "space_group": "I4/mmm", "property": "dilute substitutional solute", "of": {"solute": "Ru"}, "method": {"name": "r²SCAN supercell, relaxed in a fixed cell and corrected for its strain", "program": "dft", "known_error": "In pure non-magnetic metals, plain r²SCAN missed 22 measured heats of solution by 0.13 eV on average and up to 0.5, 32 changes of volume by 0.6 Å³ and up to 3.8, with transition metals' the worst, and 18 bindings with a vacancy by 0.07 eV and up to 0.2, and all three heats at saturation were 0.3 to 0.7 eV too high; no compound was checked."}, "notes": ["One atom of Ru took the place of one of Ti or Al in a supercell of 64 atoms that repeats every 10.8 Å, and the atoms were relaxed in the fixed cell. Each of three unlike sites was calculated.", "No site between the atoms was calculated. Each relaxation kept its starting symmetry, so a lower form with less would have been missed. Zero-point motion and the entropy of vibrations are left out.", "An element's sites are numbered in the order in which the structure lists them."], "caution": "The crystal's structure or ground state is in some doubt; see the notes after the results.", "structure": {"cell": {"a": 3.824, "c": 8.562}, "sites": [["Ti", "2a", 0, 0, 0], ["Al", "2b", 0, 0, 0.5], ["Al", "4d", 0, 0.5, 0.25]], "relaxed_in": "r²SCAN", "starting_structure": "a calculated one from the Materials Project"}, "values": {"replaces": "Ti", "heat_of_solution_from_its_element_eV": -1.71, "chemical_potential_of_the_replaced_atom_for_that_heat_from_its_element_eV": -1.72, "heat_of_solution_at_saturation_eV": 0.69, "change_of_volume_Å3_per_solute_atom": -7.1, "strongest_binding_with_a_neighbouring_vacancy_that_is_not_rare_at_that_chemical_potential_eV": 0.13, "that_vacancy_is_of": "Ti"}, "ground_state": {"method": "r²SCAN", "program": "dft", "energy_above_hull_meV_per_atom": 9, "magnetic_order": "none"}, "notes_on_the_results": {"notes": ["Its heat of solution on Ti is −1.71 eV, counted from hcp Ru (space group P6_3/mmc), so dissolving it gives off heat. That is for the growth of the host that favours the solute most, with a chemical potential, counted from the element at 0 K, of −1.72 eV for Ti, in equilibrium with elemental Al. It would be −0.03 eV on Al2 and 0.64 eV on Al1, in the growth that favours each. So those differences aren't site preferences. In a growth in which the host is poorest in Ti, the Ru prefers the site of Ti to that of Al2 by 1.99 eV. In a growth in which the host is poorest in Al, the Ru prefers the site of Ti to that of Al2 by 0.74 eV. At saturation the heat on Ti is 0.69 eV, with chemical potentials, counted from the elements at 0 K, of −2.12 eV for Ru and −1.45 eV for Ti, in equilibrium with solid RuAl₂ from the Materials Project and solid Ru₄Al₁₃. The higher that is, the less dissolves.", "Relaxing moves the nearest atoms: 12 Al by 0.01 Å inwards on average. By the cell's stress and the host's bulk modulus, each atom of Ru would shrink the crystal by 7.1 Å³, or 46% of a mean atom's volume. For the fixed cell's strain, 0.01 eV has been taken off its energy there. The Ru has next to no moment.", "Its binding energy with a vacancy of Ti at 3.82 Å is 0.13 eV, so they attract. There the Ru, which is on Ti, moves 0.04 Å towards the empty site. With other neighbours it is 0.64 eV for Al1 at 2.70 Å and 0.43 eV for Al2 at 2.87 Å. Each is counted from the solute and the vacancy in cells of their own, with every cell corrected for its strain. A lone vacancy takes 0.90 eV on Ti, 2.56 eV on Al1 and 2.82 eV on Al2, in the growth for which the heat of solution is given. A kind that takes over 0.3 eV more than the cheapest is rare, and its binding doesn't count.", "The remaining notes are on the crystal's structure and ground state.", "The crystal lies 9 meV per atom above another structure of this formula, in space group I4/mmm too but with its atoms arranged differently."]}, "run_times": {"this_property": ["Choice of a supercell: 3 s on 16 vCPUs (AMD EPYC).", "r²SCAN single point, 8 runs: from 6 s (4 atoms, 2,304 k-points) to 3.2 min (63 atoms, 144 k-points) on 4 vCPUs, summing to 9.9 min.", "r²SCAN single point, 16 runs: from 29 s (64 atoms, 16 k-points, spin-polarised) to 1.9 min (63 atoms, 144 k-points) on 16 vCPUs (AMD EPYC), summing to 15 min.", "r²SCAN relaxation in a fixed cell, 17 runs (16 k-points): from 13 s (64 atoms, 3 steps) to 43 s (63 atoms, 6 steps) on 16 vCPUs, summing to 6.6 min.", "r²SCAN relaxation in a fixed cell, 3 runs (16 k-points): from 59 s (64 atoms, 4 steps) to 1.7 min (63 atoms, spin-polarised, 2 steps) on 4 vCPUs (Intel Xeon), summing to 3.8 min.", "Together these used 6.7 vCPU-hours.", "Its runs, timed or not, include those on the perfect crystal, but not any shared ones behind its elements' energies and its competing phases."]}}